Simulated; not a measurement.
{"formula": "HfZrMoRh", "space_group": "P4mm", "property": "Bader charges", "method": {"name": "r²SCAN, with Bader's analysis of the density", "program": "our DFT code", "known_error": "In our tests on over 100 crystals, our DFT code's and VASP's mean charges of an element differed by 0.01 e in the median, and by about 0.3 e at most, in perchlorates, where our DFT code's match a calculation with all the electrons."}, "notes": ["A Bader charge is not an oxidation state: in a salt it's usually smaller, and in an alloy it also counts how the atoms share the space.", "Our own script averages the atoms' charges, and gives any maximum of the density on a bond between two like atoms of a non-metal or metalloid to those atoms.", "Electrons between the atoms, as in an electride, count as an atom's unless the density has a maximum there.", "The values leave out spin–orbit coupling."], "values": {"mean_charges_e": {"Hf": 1.32, "Zr": 1.32, "Mo": -1.12, "Rh": -1.53}, "mean_basin_volumes_Å3": {"Hf": 14.1, "Zr": 14.1, "Mo": 21.3, "Rh": 21.9}}, "structure": {"cell": {"a": 3.29, "c": 6.593}, "sites": [["Hf", "1a", 0, 0, 0], ["Zr", "1a", 0, 0, 0.4984], ["Mo", "1b", 0.5, 0.5, 0.2484], ["Rh", "1b", 0.5, 0.5, 0.7528]], "relaxed_in": "r²SCAN", "starting_structure": "a calculated one from the Alexandria database"}, "ground_state": {"method": "r²SCAN", "program": "our DFT code", "energy_above_hull_meV_per_atom": 37, "magnetic_order": "none"}, "run_times": {"this_property": ["Our DFT code, r²SCAN single point with Bader charges (4 atoms, 2,744 k-points): 53 s on 4 vCPUs (Intel Xeon)."]}}